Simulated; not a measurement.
{"formula": "Ti2VAuC", "space_group": "P4/mmm", "property": "optical response and colour of a metal", "method": {"name": "r²SCAN", "program": "dft", "known_error": "In our tests on 21 metals, its reflectance near 633 nm missed the measured one by 4 percentage points in the median, but by 19 to 28 in copper, TiN and AuAl₂, and in an earlier test by 38 in VN."}, "notes": ["The spectrum is that of independent particles, without local fields or spin–orbit coupling. The free electrons' damping isn't calculated, but taken as 0.1 eV. The transitions between bands are smeared by 0.1 eV, and their lifetimes, which would smooth peaks and dips, are left out.", "A reflectance is a flat surface's at normal incidence, and the colour is that of its mirror reflection in daylight. They and ε are means over polarisations. The film is free-standing and has that mean ε, and the sunlight is AM1.5G. The sphere is far smaller than the wavelength, and a value for a range is a mean over photon energy.", "r²SCAN puts the filled d bands of Au too high, so any transitions from them begin too low, in a true metal by some tenths of an eV. These are the figures of the magnetic order that is given, and can change much with that order. The plasma energy and colour can be far off if the moments are false.", "The lowest plasmon is taken as the first energy at which ε₁ rises through zero with an ε₂ under 2, or under 5 if that zero is sharp. The strongest peak of energy loss can lie far higher. Over 8 eV ε₁ often grazes zero, so the plasmon can be many eV wide, and another zero could have counted. Its energy hasn't been tested against measurement.", "The remaining notes are on the crystal's structure and ground state.", "r²SCAN can give a metal moments that are too large, or that the real one lacks, and can choose the wrong order."], "values": {"unscreened_plasma_energy_of_free_electrons_eV": 2.7, "polarisation_of_plasmon_and_onset": "along c", "lowest_plasmon_eV": 10.8, "interband_onset_eV": null, "reflectance_percent": {"450 nm": 49, "550 nm": 53, "633 nm": 51, "650 nm": 51}, "permittivity_at_633_nm": {"ε1": 8.8, "ε2": 23}, "interband_ε2": {"0.5 eV": 21, "0.75 eV": 27, "1 eV": 23, "1.25 eV": 24, "1.5 eV": 25, "2 eV": 23, "3 eV": 17, "5 eV": 8.4}, "colour_CIELAB": {"L*": 78, "a*": -3, "b*": 2, "C*": 4}, "sunlight_absorbed_by_an_opaque_piece_percent": 47, "daylight_through_a_10_nm_film_percent": 19, "width_of_hyperbolic_range_eV": null, "absorption_of_a_small_sphere_in_water_um2_per_um3": {"400 to 700 nm": 12, "700 to 1350 nm": 3.8}, "mean_interband_ε2_from_800_to_2500_nm": 25}, "structure": {"cell": {"a": 4.186, "c": 3.986}, "sites": [["Ti", "2e", 0, 0.5, 0.5], ["V", "1a", 0, 0, 0], ["Au", "1c", 0.5, 0.5, 0], ["C", "1b", 0, 0, 0.5]], "relaxed_in": "r²SCAN", "starting_structure": "a calculated one from the Alexandria database"}, "ground_state": {"method": "r²SCAN", "program": "dft", "energy_above_hull_meV_per_atom": 0, "magnetic_order": "antiferromagnetic"}, "notes_on_the_results": {"notes": ["The free electrons' plasma energy is 2.70 eV (2.6 across c and 2.9 along c). The plasmon is given for light polarised along c, where the crystal conducts best. That polarisation's ε₁ first rises through zero at 0.39 eV, but with an ε₂ of 29 that is too damped to count as a plasmon. The lowest zero that is sharp, or has little loss, is the plasmon at 10.80 eV.", "Up to 8 eV, the mean ε₂ of the transitions between bands has local peaks of 28 at 0.7 eV and 14 at 5.8 eV. For light polarised along c, the ε₂ of the transitions between bands is already over 1 at 0.3 eV, the lowest energy that is looked at, so no onset is given. A clear window, in which it stays under 1 just above the plasmon, is looked for only where the plasmon lies under 5 eV.", "At 633 nm, depending on the polarisation, the reflectance runs from 49 to 54%, a contrast of 5 points.", "Between 0.5 and 5 eV, a small sphere of it in water absorbs with its most prominent peak at 4.84 eV, where its cross-section for each volume is 47 μm² per μm³ and ε is 0.35 + 9.0i for the polarisation that absorbs most. The sphere's plasmon needs ε₁ near −3.5 and a small ε₂.", "From 2.94 eV to 3.23 eV, ε₁ is negative for one polarisation and positive for another, and that is the widest of several such stretches. But to count as hyperbolic it has to be larger in size than ε₂ in both, and no such range is 0.05 eV wide. Within that stretch it comes nearest at 3.06 eV, where ε is −1.8 + 17i across c and 2.4 + 17i along c.", "The order of its spins splits polarisations that the structure makes alike, so its contrast between polarisations and any hyperbolic range may owe something to that order, and aren't given as values."]}, "run_times": {"this_property": ["r²SCAN single point with independent-particle optics (10 atoms, 700 k-points, 175-point k-mesh for the optics, 135 bands, k·p interpolation between the k-points, spin-polarised): 87 s on 16 vCPUs (Intel Xeon)."]}}